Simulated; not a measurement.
{"formula": "Sc5Ge2Sb2", "space_group": "Cmce", "property": "plasma frequency and Fermi velocity", "method": {"name": "r²SCAN", "program": "The DFT code and BoltzTraP2 26.3.1", "known_error": "In our tests on 28 metals, its plasma frequencies missed the measured ones by 13% in the median and were mostly too high, most of all in the magnets Fe and FeSn, at 1.7 and 2.6 times the measured."}, "notes": ["BoltzTraP2 interpolated the bands from 1630 irreducible k-points. The sums over the Fermi surface are at 300 K, without spin–orbit coupling. The plasma frequency is Drude's, unscreened. All electrons are taken to have one mean free path λ, which isn't calculated. Correlations that make electrons heavier are left out.", "These are the figures of the magnetic order that is given, and can change much with that order."], "caution": "The crystal's structure or ground state is in some doubt; see the notes after the results.", "values": {"plasma_frequency_eV": 1.62, "rms_fermi_velocity_1e5_m_per_s": 1.65, "resistivity_times_mean_free_path_1e-16_ohm_m2": 33.8, "lowest_plasma_frequency_eV": 1.3, "highest_plasma_frequency_eV": 1.79, "resistivity_times_mean_free_path_along_best_axis_1e-16_ohm_m2": 30.0, "resistivity_times_mean_free_path_along_worst_axis_1e-16_ohm_m2": 45.0, "spin_polarisation_of_current_percent": 22}, "structure": {"cell": {"a": 14.238, "b": 7.451, "c": 7.466}, "sites": [["Sc", "4a", 0, 0, 0], ["Sc", "16g", 0.1249, 0.1612, 0.3384], ["Ge", "8f", 0, 0.1411, 0.6396], ["Sb", "8d", 0.2051, 0, 0]], "relaxed_in": "r²SCAN", "starting_structure": "a calculated one from the Alexandria database"}, "ground_state": {"method": "r²SCAN", "program": "dft", "energy_above_hull_meV_per_atom": 0, "magnetic_order": "ferromagnetic", "kind_of_order_is_decided_in_this_method": false}, "notes_on_the_results": {"notes": ["The plasma frequency is 1.79 eV along b, 1.73 along c and 1.30 along a, with a root mean square of 1.62.", "The resistivity times λ is 30.0 × 10⁻¹⁶ Ω m² along b, 30.1 along c and 45.0 along a, with a harmonic mean of 33.8.", "The mean plasma frequency is 1.27 eV for the majority spin and 1.01 eV for the minority spin, which add in squares. In these sums the two spins have 0.51 and 0.31 states per eV and atom, with root-mean-square velocities of 1.63 and 1.68 × 10⁵ m/s. With one relaxation time, the current's spin polarisation is 22%, in favour of the majority spin.", "The remaining notes are on the crystal's structure and ground state.", "The magnetic order is undecided, since the lowest states are too close to rank with confidence. DFT often gives a metal weak moments that the real one lacks, so this one's may not be real."]}, "run_times": {"this_property": ["r²SCAN single point with band energies, 12 runs (18 atoms, 300 k-points, spin-polarised): from 64 s (bands at 42 k-points) to 2.8 min (bands at 544 k-points) on 16 vCPUs (AMD EPYC), summing to 22 min.", "BoltzTraP2, band interpolation and Boltzmann transport, 5 runs (18 atoms, 16 bands): from 4 s (42 irreducible k-points) to 23 s (1,630 irreducible k-points) on 4 vCPUs (AMD EPYC), summing to 45 s.", "Together these used 6.0 vCPU-hours."]}}